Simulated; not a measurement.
{"formula": "Na2SO4", "space_group": "Fddd", "property": "the electronic permittivity and Born charges in a chosen functional, on the same structure", "method": {"name": "the electrons' response, starting from the crystal as relaxed in r²SCAN", "program": "our DFT code", "settings": {"functional": "pbesol"}, "run_in": "PBEsol", "as_run": ["Our DFT code calculated the response to a field by perturbation theory in PBEsol, on the structure from r²SCAN."], "by_quantity": ["birefringence: PBEsol, on the structure from r²SCAN, of the electrons alone, at long wavelengths; in size", "electronic permittivity: PBEsol, on the structure from r²SCAN", "refractive index: PBEsol, on the structure from r²SCAN, of the electrons alone, at long wavelengths"], "in_general": "Perturbation theory in the chosen functional, with no U, gives the electrons' response to a uniform field, with local fields and exchange and correlation. The structure and magnetic order stay the ground state's, so a difference between functionals is the electrons' alone. Against about 20 crystals' measurements, the mean permittivity in PBEsol was typically 10% high, in r²SCAN 4% high and in HSE06 2% off, more at narrow gaps. Our DFT code, or in a repeat VASP, gives the permittivity and the Born charges, and our own scripts impose the crystal's symmetry and the charges' sum rule, and take square roots for the indices."}, "notes": ["Our DFT code calculated the response to a field by perturbation theory in PBEsol, on the structure from r²SCAN."], "structure": {"origin_choice": 2, "cell": {"a": 5.856, "b": 9.732, "c": 12.267}, "sites": [["Na", "16f", 0.125, 0.44, 0.125], ["S", "8a", 0.125, 0.125, 0.125], ["O", "32h", 0.0213, 0.285, 0.4433]], "relaxed_in": "r²SCAN", "starting_structure": "a measured one from the Crystallography Open Database"}, "values": {"electronic_permittivity_in_PBEsol": 2.28, "refractive_index_in_PBEsol": 1.51, "birefringence_in_PBEsol": 0.016}, "notes_on_the_results": {"notes": ["Electronic permittivity ε∞, with the ions held: 2.26 along a, 2.30 along b and 2.28 along c, with a mean of 2.28. Well below the gap and above the vibrations, the mean gives a refractive index of 1.510, and the birefringence is 0.016.", "Born charges in e, as means over directions: Na +1.11, S +3.16, O −1.35 (principal values −2.11, −1.01 and −0.92)."]}, "run_times": {"this_calculation": ["Our DFT code, PBEsol single point (14 atoms, 63 k-points): 1 s on 4 vCPUs (AMD EPYC).", "Our DFT code, PBEsol DFPT permittivity and Born charges with their ground state (14 atoms, 63 k-points): 16 s on 16 vCPUs (AMD EPYC).", "Together these used 4.3 vCPU-minutes."]}}